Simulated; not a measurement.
{"formula": "MgSc2F8", "space_group": "C2/m", "property": "relaxed structure and formation energy", "method": {"name": "r²SCAN", "program": "dft", "known_error": "On oxides and halides in our tests, it missed measured formation enthalpies by 0.07 eV per atom and volumes by 1% on average. Its competing phases and elements may have used one too. Put on one zero, their energies agreed within 0.13 meV per atom in nine of ten, but about one magnetic run in fifty ended in another state."}, "notes": ["A learned potential took the relaxation's first steps, and DFT finished it. No distortion of lower symmetry was looked for, except any that an order of spins or orbitals brings, so the crystal may be unstable against one.", "The hull is built from a list of measured and predicted phases of these elements, in the same method. Most of those were relaxed by a learned potential and then loosely by DFT, which in a few left the potential's cell as it was.", "In our tests the cohesive energies of 22 transition metals missed by 0.4 eV per atom on average, and a compound carries its elements' errors in proportion.", "A label such as F1 counts that element's sites, in the structure's order.", "Our list of phases has no other structure of this formula, so none was compared.", "The gap of a halide in r²SCAN is typically 25 to 35% too narrow, by our tests."], "values": {"formation_energy_eV_per_atom": -4.111, "energy_above_hull_meV_per_atom": 30, "cohesive_energy_eV_per_atom": 5.64, "band_gap_eV": 6.86, "gap_is_direct": false, "least_direct_gap_eV": 7.02, "density_g_per_cm3": 3.41, "volume_Å3_per_atom": 11.77, "magnetic_order": "none", "dimensions_of_bonding": 3, "is_polar": false, "nearest_neighbours_Å": {"Mg–F": 1.9, "Sc–F": 1.95}, "neighbours": {"Mg": "6 F (2 at 1.90 and 4 at 2.02 Å) [MgF₆ octahedron, angles 78 to 102°]", "Sc": "7 F at 1.95 to 2.17 Å", "F1": "1 Mg at 1.90 Å and 1 Sc at 1.95 Å", "F2": "2 Sc at 2.06 and 2.09 Å (108° apart)", "F3": "1 Mg at 2.02 Å and 2 Sc at 2.09 and 2.17 Å"}, "shortest_distances_of_other_pairs_Å": {"Mg–Sc": 3.34, "Sc–Sc": 3.35}, "lowest_mixture_of_other_formulas": [{"formula": "ScF3", "space_group": "Pm-3m", "share_of_atoms": 0.727, "formation_energy_eV_per_atom": -4.256, "structure_is_from": "the Materials Project"}, {"formula": "MgF2", "space_group": "P4_2/mnm", "share_of_atoms": 0.273, "formation_energy_eV_per_atom": -3.835, "structure_is_from": "the Materials Project"}], "energy_above_that_mixture_meV_per_atom": 30}, "structure": {"cell": {"a": 8.564, "b": 6.492, "c": 4.845, "beta": 105.91}, "sites": [["Mg", "2a", 0, 0, 0], ["Sc", "4i", 0.3207, 0, 0.5758], ["F", "4i", 0.1513, 0, 0.776], ["F", "4i", 0.4321, 0, 0.2431], ["F", "8j", 0.146, 0.1954, 0.2801]], "relaxed_in": "r²SCAN", "before_relaxation": {"source": "a calculated one from the Alexandria database", "space_group": "C2/m", "cell": {"a": 8.608, "b": 6.574, "c": 4.972, "beta": 105.45}, "sites": [["Mg", "2a", 0, 0, 0], ["Sc", "4i", 0.3204, 0, 0.5735], ["F", "4i", 0.1554, 0, 0.783], ["F", "4i", 0.4341, 0, 0.2483], ["F", "8j", 0.1455, 0.1944, 0.2846]]}}, "notes_on_the_results": {"notes": ["Through its 6 F, Mg shares edges with 2 Sc, and corners with 6 Sc. Through its 7 F, Sc shares edges with 1 Mg and 3 Sc, and corners with 3 Mg.", "The formation energy is relative to hcp Mg, hcp Sc (ferromagnetic in r²SCAN, unlike the real metal; the moments lower that metal by about 40 meV per Sc atom) and F₂ molecules.", "No moments survive from a start with parallel spins.", "The band gap is indirect, from the zone-boundary point k = (0, 0, 0.5) to the zone-boundary point k = (1, 0, −0.5). The least direct gap lies at a point near k = (0.23, 0, −0.47). Here k is in the reciprocal axes of the conventional cell."]}, "run_times": {"relaxation_and_ground_state": ["The learned potential PET-MAD, first guess at the structure, which DFT may not use (11 atoms): 15 s on 4 vCPUs (AMD EPYC).", "r²SCAN single point, 2 runs (11 atoms): 10 s (75 k-points, spin-polarised) and 16 s (324 k-points) on 4 vCPUs (AMD EPYC).", "r²SCAN relaxation (11 atoms, 75 k-points, 5 steps): 11 s on 4 vCPUs (AMD EPYC).", "r²SCAN single point with band energies (11 atoms, 75 k-points, bands at 151 k-points): 12 s on 16 vCPUs (AMD EPYC).", "r²SCAN single point with band energies, 2 runs (11 atoms, 75 k-points): 8 s (bands at 30 k-points) and 9 s (bands at 43 k-points) on 4 vCPUs (AMD EPYC).", "Together these used 7.8 vCPU-minutes."]}}